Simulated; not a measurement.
{"formula": "MgAg2Sn", "space_group": "P4/mmm", "property": "optical response and colour of a metal", "method": {"name": "r²SCAN", "program": "dft", "known_error": "In our tests on 21 metals, its reflectance near 633 nm missed the measured one by 4 percentage points in the median, but by 19 to 28 in copper, TiN and AuAl₂, and in an earlier test by 38 in VN."}, "notes": ["The spectrum is that of independent particles, without local fields or spin–orbit coupling. The free electrons' damping isn't calculated, but taken as 0.1 eV. The transitions between bands are smeared by 0.1 eV, and their lifetimes, which would smooth peaks and dips, are left out.", "A reflectance is a flat surface's at normal incidence, and the colour is that of its mirror reflection in daylight. They and ε are means over polarisations. The film is free-standing and has that mean ε, and the sunlight is AM1.5G. The sphere is far smaller than the wavelength, and a value for a range is a mean over photon energy. The dip is the lowest clear local minimum from 390 to 750 nm, and its place is only rough.", "r²SCAN puts the filled d bands of Ag too high, so any transitions from them begin too low, in a true metal by some tenths of an eV.", "The lowest plasmon is taken as the first energy at which ε₁ rises through zero with an ε₂ under 2, or under 5 if that zero is sharp. The strongest peak of energy loss can lie far higher. Over 8 eV ε₁ often grazes zero, so the plasmon can be many eV wide, and another zero could have counted. Its energy hasn't been tested against measurement.", "The remaining notes are on the crystal's structure and ground state.", "r²SCAN puts grey tin, the reference for Sn, about 0.1 eV per atom too far below white tin, the metal (against the real difference in Mehl et al., arXiv:2010.07168). So a metal's formation energy can be about 0.1 eV too high for each Sn atom, as our fit to measured intermetallics also finds, with a wide scatter. That changes its energy above the hull only where elemental Sn is a competing phase."], "caution": "The crystal's structure or ground state is in some doubt; see the notes after the results.", "values": {"unscreened_plasma_energy_of_free_electrons_eV": 6.85, "least_unscreened_plasma_energy_over_polarisations_eV": 4.6, "polarisation_of_plasmon_and_onset": "across c", "lowest_plasmon_eV": 10.41, "interband_onset_eV": null, "reflectance_percent": {"450 nm": 74, "550 nm": 68, "633 nm": 64, "650 nm": 63}, "permittivity_at_633_nm": {"ε1": -1.6, "ε2": 31}, "dip_in_reflectance": {"wavelength_nm": 700, "reflectance_percent": 61}, "interband_ε2": {"0.5 eV": 63, "0.75 eV": 35, "1 eV": 25, "1.25 eV": 16, "1.5 eV": 14, "2 eV": 31, "3 eV": 12, "5 eV": 2.4}, "plasmonic_quality_−ε1/ε2_at_633_nm": 0.05, "colour_CIELAB": {"L*": 86, "a*": -1, "b*": -5, "C*": 5}, "sunlight_absorbed_by_an_opaque_piece_percent": 28, "daylight_through_a_10_nm_film_percent": 13, "width_of_hyperbolic_range_eV": 0.0, "absorption_of_a_small_sphere_in_water_um2_per_um3": {"400 to 700 nm": 9.3, "700 to 1350 nm": 3.9}, "mean_interband_ε2_from_800_to_2500_nm": 27}, "structure": {"cell": {"a": 3.571, "c": 6.184}, "sites": [["Mg", "1a", 0, 0, 0], ["Ag", "2h", 0.5, 0.5, 0.2324], ["Sn", "1b", 0, 0, 0.5]], "relaxed_in": "r²SCAN", "starting_structure": "a calculated one from the Alexandria database"}, "ground_state": {"method": "r²SCAN", "program": "dft", "energy_above_hull_meV_per_atom": 81, "magnetic_order": "none"}, "notes_on_the_results": {"notes": ["The free electrons' plasma energy is 6.85 eV (7.7 across c and 4.6 along c). The plasmon is given for light polarised across c, where the crystal conducts best. With the transitions between bands, the lowest plasmon lies at 10.41 eV, where that polarisation's ε₁ rises through zero and ε₂, with the free electrons' part, is 1.2.", "Up to 8 eV, the mean ε₂ of the transitions between bands has a local peak of 31 at 2.1 eV. For light polarised across c, the ε₂ of the transitions between bands is already over 1 at 0.3 eV, the lowest energy that is looked at, so no onset is given. A clear window, in which it stays under 1 just above the plasmon, is looked for only where the plasmon lies under 5 eV.", "At 633 nm, by axis, ε is −9.2 + 25i across c and 14 + 43i along c. Depending on the polarisation, it reflects 65% across c and 62% along c, a contrast of 3 points.", "The absorption of a small sphere of it in water has no strong, clear peak between 0.5 and 5 eV, but rises to 225 μm² per μm³ by 5 eV. The sphere's plasmon needs ε₁ near −3.5 and a small ε₂.", "From 1.09 eV to 2.18 eV, ε₁ is negative for one polarisation and positive for another. But to count as hyperbolic it has to be larger in size than ε₂ in both, and no such range is 0.05 eV wide. Within that stretch it comes nearest at 1.56 eV, where ε is −18 + 15i across c and 19 + 20i along c.", "The remaining notes are on the crystal's structure and ground state.", "Another structure of this formula, one from Alexandria in space group P4/mmm too but with its atoms arranged differently, lies 36 meV per atom below the crystal."]}, "run_times": {"this_property": ["r²SCAN single point with independent-particle optics (4 atoms, 720 k-points, 180-point k-mesh for the optics, 57 bands, k·p interpolation between the k-points): 29 s on 4 vCPUs (Intel Xeon)."]}}